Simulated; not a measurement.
{"formula": "Y2Cr2O7", "space_group": "C2/m", "property": "magnetocrystalline anisotropy and orbital moments", "method": {"name": "r²SCAN with spin–orbit coupling, in the projected form, by second variation", "program": "dft", "known_error": "Our tests hardly cover such a crystal, and so don't give its error. r²SCAN has no unique form for spins that can tilt. On 60 random magnets with small cells, in the DFT code but with older PAW data and coarser k-meshes, the spin–orbit part in its multicollinear form, which we trust less, differed from the projected form's by a median of 21%, and had the other sign for 6. In the projected form, second variation came within 10% of self-consistent runs for 56 of the 58 of those that had both."}, "notes": ["These values belong to the calculated collinear order, which may well not be the real one, and another order would have others.", "Spin–orbit coupling is added to the collinear state by second variation. In r²SCAN the spin moments within atomic spheres are Cr ±1.45 μB. This calculation leaves out the U, so its moments and gap differ from the ground state's. Without spin–orbit coupling, and on a rough k-mesh, the gap is about 1.8 eV.", "The anisotropy is for 0 K, and includes the dipolar energy. We haven't tested the orbital moments against measurements.", "The remaining notes are on the crystal's structure and ground state.", "In our tests on oxides, the gap in r²SCAN with a U missed measured ones by 0.5 eV on average, and was about as often too wide as too narrow.", "r²SCAN+U can choose the wrong magnetic order, or give one to a crystal that really has none."], "caution": "Some of these results are doubtful; see the notes after them.", "structure": {"cell": {"a": 6.769, "b": 9.311, "c": 5.052, "beta": 101.22}, "sites": [["Y", "4g", 0, 0.3083, 0], ["Cr", "4i", 0.2393, 0, 0.4044], ["O", "2c", 0, 0, 0.5], ["O", "4i", 0.4112, 0, 0.7214], ["O", "8j", 0.234, 0.1592, 0.2114]], "relaxed_in": "r²SCAN+U (U = 1 eV on Cr)", "starting_structure": "a calculated one from the Alexandria database"}, "values": {"anisotropy_constant_MJ_per_m3": 0.01, "anisotropy_energy_meV_per_magnetic_atom": 0.0049, "easy_axis": "[0.46 0.01 1]", "hard_axis": "[1 −0.05 −0.64]", "direction_is_clear_of_the_known_error": false, "orbital_moments_μB": {"spins along [0.46 0.01 1]": {"Cr": -0.03}, "spins along [0.05 1 −0.08]": {"Cr": -0.03}}}, "ground_state": {"method": "r²SCAN+U", "program": "dft", "energy_above_hull_meV_per_atom": 107, "magnetic_order": "antiferromagnetic"}, "notes_on_the_results": {"notes": ["In the calculated order, spins are parallel out to 3.47 Å, and opposed in all of the Cr–Cr pairs at 3.56 Å and in none at 4.69 Å. The real crystal's pattern can be another.", "These values may be far off, even in sign, since it is an insulator whose Cr has 2 of one spin's d orbitals, and none of the other's, over 80% full.", "The easiest direction comes out as [0.46 0.01 1]. Spins along [0.05 1 −0.08] cost 0.0049 meV per magnetic atom more, and along [1 −0.05 −0.64], the hardest, 0.0486. The barrier between the first two is K = 0.0101 MJ/m³. K is less than semilocal functionals usually miss by in an insulator, so which direction is easier isn't settled. The order has less symmetry than the crystal, and this is for the domain whose spins are reversed by the shortest step along [1 −1 0] and kept by that along [110].", "In meV per magnetic atom, the energy along [0.05 1 −0.08] less that along [0.46 0.01 1] is made of +0.0038 from spin–orbit coupling in second variation and +0.0012 from the dipolar fields between the atoms (without a sample's shape). Half the change in each element's spin–orbit energy is Y +0.0037, Cr +0.0005, O −0.0005. That splits what two elements cause together equally between them, and would add up to the first part if second order were exact.", "Orbital moments are means over a site's atoms, projected on orthogonalised (Löwdin) atomic orbitals, in second variation, and positive where parallel to the atom's spin.", "The dipolar part is summed over the spin density of the run without spin–orbit coupling. It leaves out each atom's field on itself, taking an atom to be all the points that lie nearest to it. With touching spheres as the atoms, it would be +0.0011 meV per magnetic atom, in place of +0.0012.", "In its projected form, r²SCAN sees the spin density only along the direction that is being tested, so a tilt of the spins away from that direction has no exchange field.", "The finest k-mesh has 288 points, with a smearing of 0.05 eV. The directions are compared by their free energies at that smearing. The PAW data and the cutoff, of 594 eV, are the defaults of the DFT code.", "The remaining notes are on the crystal's structure and ground state.", "Another structure of this formula, one built by analogy with a form of Y₂Mn₂O₇, in space group I4_1/a, lies 69 meV per atom below the crystal."]}, "run_times": {"this_property": ["r²SCAN single point (22 atoms, 36 k-points, spin-polarised): 45 s on 4 vCPUs (Intel Xeon).", "NumPy and SciPy, dipolar sum over the spin density: 24 s on 4 vCPUs (Intel Xeon).", "r²SCAN single point with force-theorem magnetic anisotropy, continued from the converged state (22 atoms, 36 k-points, 288-point k-mesh for the non-self-consistent bands, spin-polarised): 16 min on 4 vCPUs (Intel Xeon).", "Together these used 69 vCPU-minutes."]}}